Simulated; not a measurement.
{"formula": "Sm3ReO7", "space_group": "Amm2", "property": "magnetic ordering temperature, exchange couplings and magnons", "method": {"name": "r²SCAN linear response, with a classical Monte Carlo", "program": "Our DFT code and UppASD 6.0.2"}, "notes": ["These values belong to the calculated collinear order, which may well not be the real one, and another order would have others.", "The spins are turned slightly, with all the electrons free to relax, and the energy is mapped on E = −Σ J e·e over pairs of unit vectors, so a positive J favours parallel spins.", "The model leaves out anisotropy, which can hold a collinear order against a small gain.", "The Curie–Weiss temperature is much rougher than an ordering temperature, and can have the wrong sign where couplings compete.", "A coupling's neighbours are the number of such pairs that an atom of its first site has, on average.", "With the same couplings, quantum spins S would have mean-field and Curie–Weiss temperatures (S + 1)/S times as large as these classical ones.", "The values leave out spin–orbit coupling.", "The remaining notes are on the crystal's structure and ground state.", "Sm is calculated as trivalent, with its 4f electrons held in the core, so their moment and levels are left out. Its PAW file is pslibrary's, regenerated with an added f projector that was set by agreement with VASP.", "Sm's empty 4f level may really lie below the conduction band, and narrow the gap.", "r²SCAN can choose the wrong magnetic order, or give one to a crystal that really has none."], "caution": "Some of these results are doubtful; see the notes after them.", "structure": {"cell": {"a": 7.507, "b": 10.676, "c": 7.527}, "sites": [["Sm", "4c", 0.2469, 0, 0], ["Sm", "4d", 0, 0.2209, 0.3373], ["Sm", "4e", 0.5, 0.2257, 0.7416], ["Re", "4c", 0.2523, 0, 0.541], ["O", "2a", 0, 0, 0.4603], ["O", "2b", 0.5, 0, 0.6361], ["O", "4d", 0, 0.1341, 0.0625], ["O", "4e", 0.5, 0.1314, 0.0186], ["O", "8f", 0.2126, 0.1245, 0.7367], ["O", "8f", 0.2918, 0.1324, 0.377]], "relaxed_in": "r²SCAN", "starting_structure": "a calculated one from the Materials Project"}, "values": {"neel_temperature_without_4f_moments_K": null, "mean_field_temperature_without_4f_moments_K": 221, "curie_weiss_temperature_without_4f_moments_K": -202, "model_keeps_the_order": false, "magnon_bandwidth_meV": null, "mean_spins_with_what_they_induce_μB": {"Re": 1.79}, "chief_couplings": [{"pair": "Re–Re", "distance_Å": 3.72, "neighbours": 1, "spins": "opposed", "J_meV": -13.3}, {"pair": "Re–Re", "distance_Å": 3.79, "neighbours": 1, "spins": "opposed", "J_meV": -41.6}, {"pair": "Re–Re", "distance_Å": 7.52, "neighbours": 2, "spins": "parallel", "J_meV": 0.9}, {"pair": "Re–Re", "distance_Å": 7.52, "neighbours": 6, "spins": "67% opposed", "J_meV": 0.1}]}, "ground_state": {"method": "r²SCAN", "program": "our DFT code", "energy_above_hull_meV_per_atom": 29, "magnetic_order_without_4f_moments": "antiferromagnetic"}, "notes_on_the_results": {"notes": ["In this calculation it is an insulator. The 4f spins of Sm are left out, since those electrons are held in the core. So these results are for the other spins alone. In the real crystal the 4f spins couple to those, which can change the order, its temperature and its magnons, most where the other spins' own couplings are weak.", "All of one atom's couplings add up to: Re +56.7 meV. In such a sum each counts as positive where it favours this order. The model fades them out between 7 and 14 Å, and each sum is of the faded ones, though the chief couplings are given whole. In the model, parallel spins lie 54 meV per spin above this order, with the structure held.", "Cooled in UppASD, the model ends in a spiral or canted state, 0.22 meV per spin below this order. That gain is 0.8% of the cooled state's energy. In that state the Re–Re pairs at 6.53 Å that are parallel in this order have a mean cosine of −0.01, and the Re–Re pairs at 7.52 Å that are parallel in this order have a mean cosine of 0.00.", "In a classical Monte Carlo (UppASD) the cooled state orders at 14 K, against 221 K in mean field. Since that state isn't the collinear order that was calculated, only the mean-field figure, which is nearly the same for both, is given as a value. Its couplings of over a twentieth of the strongest join the spins only into chains. The Monte Carlo's figure then rests on what little holds the order together, and on the shape of the sample that was simulated, so it isn't given as a value. Whether and where the real crystal orders would also depend on quantum fluctuations and on the anisotropy, which is left out.", "The response is on a k-mesh of 75 points, with a smearing of 0.05 eV.", "The remaining notes are on the crystal's structure and ground state.", "The crystal's relaxation began in space group Cmcm with 22 atoms in the primitive cell, and didn't keep that symmetry.", "Without a U, the gap in r²SCAN of a compound with moments on an open d shell can be several times too narrow.", "The ground state leaves out spin–orbit coupling, which is strong on Re, and can change or remove the moments, and with them the order and any gap."]}, "run_times": {"this_property": ["Our DFT code, r²SCAN single point (44 atoms, 24 k-points, spin-polarised, light settings): 24 s on 16 vCPUs (AMD EPYC).", "Our DFT code, r²SCAN single point with exchange couplings (44 atoms, 75 k-points, spin-polarised): 23 min on 16 vCPUs (Intel Xeon).", "UppASD, classical Heisenberg Monte Carlo temperature scan with the model's ground state (4 spins and 164 couplings per cell, supercells of some thousands of spins): 3.0 min on 2 vCPUs (AMD EPYC).", "Together these used 6.5 vCPU-hours."]}}